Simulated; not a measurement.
{"film": "amorphous GeS₂", "guest": "Li", "charge": "+1", "method": "Plane-wave PAW DFT in our DFT code, at Γ, in fixed periodic cells with one added atom of the guest. Many starts were proposed by a learned potential, and r²SCAN found every structure here, with a cutoff of 330 eV, coarse grids and a held total spin. Energies are single points at those structures, with a free spin and the program's search for lower electronic states, in r²SCAN, r²SCAN+rVV10 and PBEsol at 570 eV, and in HSE06 and DD-PBE0 at 510 eV. (The cutoffs are smooth, and the program's warnings quote their upper ends, 10% higher.) Another method may prefer another site, spin or path than r²SCAN's. DD-PBE0 is PBE0 with 1/ε∞ of exact exchange, here 0.23. A full shell with a wide gap was tested for a magnetic state only in r²SCAN. There is no spin–orbit coupling, and no thermal or zero-point term. A cell's highest filled and lowest empty Kohn–Sham levels are given where they lie at the guest, shifted for its images, which can put them outside the gap.", "cells": "The film is modelled by 6 periodic cells, with no surface, which were chosen from 10 for a low energy and a wide gap. First a learned NEP potential quenched them from the melt at a median rate of about 0.5 K/ps under 0.3 GPa, and the learned PET-MAD-S 1.6 annealed those. r²SCAN, in an earlier build of our DFT code, then aged each by keeping whichever of over 100 local disturbances lowered it, and r²SCAN+rVV10 relaxed it to zero stress. This record uses 2 of them. ", "check_against_measurements": "This film and charge haven't been checked. In the method's main check, which it missed, singly charged ions' barriers in SiO₂ and As₂Se₃ were about a quarter too low. Six looser comparisons were from 56% too low to 31% too high, and four disputed or doubtful measurements were missed by factors of 2 to 9.", "known_errors": "Cells' barriers scatter by a median 21% of their mean. A missed chain leaves a barrier too high, and a missed site too low. Searched twice as hard from another seed, 11 barriers under 2.8 eV moved by a mean of 7% (37% at worst). Higher ones are usually too high: 11 moved by a mean of 12% (39% at worst), mostly downwards. The RPA, at r²SCAN's structures, differed from 113 full shells' barriers by a mean of 4%, and VASP's r²SCAN from 14 barriers by 1%. In cells four times as large, 9 barriers at charge +1 moved by a mean of 1.4%, and 3 other saddles weren't found again. Real films have rarer and deeper traps, and other defects, than a few small cells do.", "film_alone": {"atoms_in_a_cell": {"Ge": 34, "S": 68}, "density_g_per_cm3": 2.77, "r²SCAN_permittivity_at_Γ_as_a_median_of_three_cells": {"static": 6.29, "optical": 4.33}, "flaws_summed_over_these_cells": {"Ge with 2 bonds": 3, "Ge with 3 bonds": 2}}, "definitions": "A cell's barrier is the highest top on the lowest chain of hops found that takes the guest from its lowest site to a site at least 10 Å away, and counts from the lowest site. The search, in r²SCAN, pulled the guest from the low sites in many directions, ran elastic bands between some of them, converged the saddles that mattered, and relaxed to both sides of each. The other methods were run only at the first site and r²SCAN's one or two highest tops, so they can miss their own highest. It's that atom's own barrier, with no field and no other defect. The charge is the whole cell's, and the barrier has no correction for its images. The film's strain energy is that of its atoms as they stand, with the guest taken away, over the untouched film. Its lasting change compares the last site with the first, each emptied and relaxed. Two of the film's atoms count as bonded up to 0.33 Å over their covalent radii's sum, unless both are Si, Ge, B or P and they share two or more N, O or C neighbours. A bond is listed as broken or made only if their distance also changes by over 0.5 Å, and a metal's contacts with metals, Si or Ge aren't listed.", "this_charge's_mean_energy_over_the_stablest_at_mid-gap_eV": {"r²SCAN": 0.0, "HSE06": 0.0}, "mean_barrier_eV": {"r²SCAN": 0.38, "r²SCAN+rVV10": 0.37, "PBEsol": 0.34, "HSE06": 0.4, "DD-PBE0": 0.39}, "methods_spread_percent_of_r²SCAN's": 16, "methods_agree_on_the_cells'_order": true, "rates": {"about": "log₁₀ of the rate a second of such a move, from each method's mean barrier, with an assumed prefactor of 10¹³ a second, no field, and the film and the charge unchanged. An error of 0.2 eV is 1.5 powers of ten at 400 °C.", "100 °C": {"r²SCAN": 7.9, "r²SCAN+rVV10": 8.0, "PBEsol": 8.4, "HSE06": 7.6, "DD-PBE0": 7.7, "r²SCAN's_slowest_and_fastest_cells": [7.0, 8.8]}, "400 °C": {"r²SCAN": 10.2, "r²SCAN+rVV10": 10.2, "PBEsol": 10.5, "HSE06": 10.0, "DD-PBE0": 10.1, "r²SCAN's_slowest_and_fastest_cells": [9.7, 10.7]}}, "by_cell": {"cell 1": {"search": "151 pulls and 9 bands met 48 sites and 15 converged saddles, in 4,744 force calls, of which the last 3,745 gained little or nothing.", "barrier_eV": {"r²SCAN": 0.44, "r²SCAN+rVV10": 0.44, "PBEsol": 0.4, "HSE06": 0.44, "DD-PBE0": 0.44}, "r²SCAN": {"lowest_site": {"film's_bonds_changed": "none", "neighbours_Å": "S 2.48, S 2.58, S 2.63, S 2.76", "guest's_Bader_charge_e": 0.91, "cell's_moment_μB": 0, "film's_strain_energy_eV": 0.18, "atoms_within_3.6_Å_of_the_guest_xyz": "S -2.31 -0.38 -0.80; S 0.22 2.55 -0.31; S -0.48 -0.53 2.53; S 2.49 -0.67 -1.01; S -0.03 -3.04 -0.59"}, "highest_top": {"distance_from_the_lowest_site_Å": 11.1, "film's_bonds_changed_since_then": "none", "neighbours_Å": "S 2.52, S 2.66, S 2.73, S 2.84", "guest's_Bader_charge_e": 0.91, "cell's_moment_μB": 0, "film's_strain_energy_eV": 0.26, "atoms_within_3.6_Å_of_the_guest_xyz": "S -1.61 0.00 1.94; S 1.52 2.19 0.07; S -1.69 1.57 -1.46; S 2.53 -0.81 -1.01; S -0.70 -1.46 -2.73; Ge -0.35 3.15 -0.68; Ge 2.45 1.32 -1.78; Ge -0.66 0.71 -3.27; Ge 1.40 -2.16 -2.41"}, "hops": [{"top_eV": 0.15, "neighbours_at_the_top_Å": "S 2.33, S 2.41, S 2.41", "next_site_eV": 0.09, "neighbours_there_Å": "S 2.35, S 2.43, S 2.50, S 2.63", "guest_moves_Å": 2.3, "film's_largest_move_Å": 0.5}, {"top_eV": 0.33, "neighbours_at_the_top_Å": "S 2.53, S 2.66, S 2.91", "next_site_eV": 0.14, "neighbours_there_Å": "S 2.50, S 2.51, S 2.51, S 2.61", "guest_moves_Å": 5.1, "film's_largest_move_Å": 0.3, "lesser_sites_passed": 2}, {"top_eV": 0.32, "neighbours_at_the_top_Å": "S 2.40, S 2.49, S 2.50", "next_site_eV": 0.14, "neighbours_there_Å": "S 2.48, S 2.49, S 2.68, S 2.71", "guest_moves_Å": 2.7, "film's_largest_move_Å": 0.5, "lesser_sites_passed": 1}, {"top_eV": 0.41, "neighbours_at_the_top_Å": "S 2.34, S 2.42, S 2.54", "next_site_eV": 0.25, "neighbours_there_Å": "S 2.43, S 2.49, S 2.62, S 2.73", "guest_moves_Å": 3.6, "film's_largest_move_Å": 0.3, "lesser_sites_passed": 1}, {"top_eV": 0.44, "neighbours_at_the_top_Å": "S 2.52, S 2.66, S 2.73, S 2.84", "next_site_eV": 0.36, "neighbours_there_Å": "S 2.46, S 2.55, S 2.57, S 2.68", "guest_moves_Å": 4.3, "film's_largest_move_Å": 0.4, "lesser_sites_passed": 2}], "film's_bonds_changed_at_the_end": "none", "lasting_change_in_the_film_eV": 0.0}}, "cell 2": {"search": "223 pulls and 21 bands met 72 sites and 28 converged saddles, in 7,190 force calls, until nothing was left to try.", "barrier_eV": {"r²SCAN": 0.31, "r²SCAN+rVV10": 0.3, "PBEsol": 0.28, "HSE06": 0.35, "DD-PBE0": 0.35}, "r²SCAN": {"lowest_site": {"film's_bonds_changed": {"broken": {"Ge–S": 1}, "made": {"Ge–S": 1}}, "neighbours_Å": "S 2.49, S 2.52, S 2.56, S 2.67", "guest's_Bader_charge_e": 0.9, "cell's_moment_μB": 0, "film's_strain_energy_eV": -0.18, "atoms_within_3.6_Å_of_the_guest_xyz": "S -0.82 -1.50 1.81; S 0.18 2.41 0.74; S -1.48 0.79 -1.94; S 2.05 0.45 -1.65; Ge 0.34 0.38 -3.17; Ge -1.01 2.86 -1.16; Ge 1.87 2.54 -0.83"}, "highest_top": {"distance_from_the_lowest_site_Å": 5.9, "film's_bonds_changed_since_then": "none", "neighbours_Å": "S 2.49, S 2.64, S 2.85, S 2.92, Ge 2.94", "guest's_Bader_charge_e": 0.92, "cell's_moment_μB": 0, "film's_strain_energy_eV": -0.15, "atoms_within_3.6_Å_of_the_guest_xyz": "S -1.58 -0.46 1.86; S -1.71 -0.61 -1.91; S 1.35 0.70 -2.42; S 1.47 -2.32 -1.00; Ge 0.34 -1.26 -2.63; S 1.32 1.01 2.53; S -1.69 2.98 -0.60; Ge -0.83 1.17 3.18"}, "hops": [{"top_eV": 0.2, "neighbours_at_the_top_Å": "S 2.48, S 2.49", "next_site_eV": 0.14, "neighbours_there_Å": "S 2.52, S 2.55, S 2.62, S 2.76", "guest_moves_Å": 2.1, "film's_largest_move_Å": 0.2}, {"top_eV": 0.31, "neighbours_at_the_top_Å": "S 2.49, S 2.64, S 2.85, S 2.92, Ge 2.94", "next_site_eV": 0.08, "neighbours_there_Å": "S 2.45, S 2.48, S 2.55, S 2.65", "guest_moves_Å": 5.5, "film's_largest_move_Å": 0.5, "lesser_sites_passed": 3}, {"top_eV": 0.15, "neighbours_at_the_top_Å": "S 2.39, S 2.45, S 2.48", "next_site_eV": 0.11, "neighbours_there_Å": "S 2.42, S 2.50, S 2.59, S 2.65", "guest_moves_Å": 1.6, "film's_largest_move_Å": 0.3}, {"top_eV": 0.15, "neighbours_at_the_top_Å": "S 2.46, S 2.51, S 2.55", "next_site_eV": 0.11, "neighbours_there_Å": "S 2.55, S 2.59, S 2.66, S 2.86", "guest_moves_Å": 2.0, "film's_largest_move_Å": 0.6, "lesser_sites_passed": 1}, {"top_eV": 0.15, "neighbours_at_the_top_Å": "S 2.42, S 2.49, S 2.49", "next_site_eV": 0.08, "neighbours_there_Å": "S 2.48, S 2.48, S 2.58, S 2.62", "guest_moves_Å": 2.1, "film's_largest_move_Å": 0.3}], "film's_bonds_changed_at_the_end": "none", "lasting_change_in_the_film_eV": 0.0}}}, "doubts": ["Some of these results are doubtful; see the notes after them."], "notes_on_the_results": {"doubts": ["At the lowest site in cell 2, the guest binds to or undoes a flaw of the cell's own (Ge with 3 bonds), which may hold some of the charge, and may be rarer in a real film."]}, "run_times": ["further relaxations at one charge, in r²SCAN at the searches' cutoff, in our DFT code, 2 runs (103 atoms): 71 to 77 s each on one H100.", "a stretch of the search for hops, in r²SCAN at the searches' cutoff, in our DFT code, 2 runs (103 atoms): 559 to 907 s each on one H100.", "bands that could complete a lower chain, in r²SCAN at the searches' cutoff, in our DFT code (103 atoms): 36 s on one H100.", "single points in r²SCAN, with the search for lower states, in our DFT code, 7 runs (102 to 103 atoms): 273 to 753 s each on 8 vCPUs (AMD EPYC 9755).", "single points in r²SCAN, then r²SCAN+rVV10, then PBEsol, with the search for lower states, in our DFT code, 6 runs (103 atoms): 158 to 202 s each on 8 vCPUs (AMD EPYC 9755).", "single points in HSE06, then DD-PBE0, with the search for lower states, in our DFT code, 6 runs (103 atoms): 16 to 21 s each on one H100.", "relaxations of the film with the guest taken out, in r²SCAN at the searches' cutoff, in our DFT code, 2 runs (102 atoms): 285 to 287 s each on 4 vCPUs (AMD EPYC 9755)."]}